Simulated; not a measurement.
{"series": "a molecule that takes the H off one passivated site (at H109, a dangling bond on Ge, backed by two Ge and one Si) in a stack of SiO₂ on relaxed Si₀.₂₅Ge₀.₇₅(001), by the molecule", "what_changes": "the molecule", "about": "These values are gathered from the members' own records, and the series may have further members that aren't given here. A pair of members is compared in the methods that have both. The methods disagree on it if two put it in opposite orders, each by more than any stated margin, and it's otherwise too close to tell if one is within that margin. Signs are counted likewise. A percentage is null where the mean size is within the margin. Agreement between methods doesn't show that they're right.", "quantities": [{"quantity": "the barrier from the start, in eV", "methods_and_checks": [{"for": ["HF"], "about": "Plane-wave PAW DFT, with waves that fade out about a cutoff of 510 eV and end at 561, the one k-point (¼, ¼, ¼) and 0.01 eV of Gaussian smearing. A learned potential proposed each route, and r²SCAN and HSE06 each relaxed its ends and its elastic band, unless a member's note says otherwise. The other hybrids are single points on HSE06's path, and the other functionals on r²SCAN's. Each member has its own lowest route, so the partner atoms can differ, as well as what the series changes. A route has a start and an end. Each is this route's own local minimum, with the reactants or the products side by side, and their lowest form can lie well under it. A site alone was relaxed once from the clean stack's structure, with no search for lower forms. Against 10 measured activation energies of H₂'s reaction with dangling bonds and of the H's loss, with zero-point terms, HSE06 was 0.35 eV off on average (16% of their size). That missed our marks, but beat predicting no change between like cases. The others' mean misses were: HISS 0.36 eV (17%), r²SCAN 0.39 eV (18%). At the Si and Ge of a channel, its barriers counted from H₂ in the gas were on average 0.33 eV too low (21%), and its energies to free an H atom 0.48 eV too high (18%). Some of the measured barriers count from H₂ dissolved in the oxide, which could move that first error by 0.1 eV (6%) either way. Those are all in Si, SiGe, SiC or SiO₂, and no other material's, passivant's or step's energy was checked. On SiO₂ on relaxed Si₀.₂₅Ge₀.₇₅(001): The alloy's order has two planes of pure Ge and two of half Ge in turn, which a trend with depth will follow."}, {"for": ["H₂", "H₂O"], "about": "Plane-wave PAW DFT, with waves that fade out about a cutoff of 510 eV and end at 561, the one k-point (¼, ¼, ¼) and 0.01 eV of Gaussian smearing. A learned potential proposed each route, and r²SCAN and HSE06 each relaxed its ends and its elastic band, unless a member's note says otherwise. The other hybrids are single points on HSE06's path, and the other functionals on r²SCAN's. Each member has its own lowest route, so the partner atoms can differ, as well as what the series changes. A route has a start and an end. Each is this route's own local minimum, with the reactants or the products side by side, and their lowest form can lie well under it. Against 10 measured activation energies of H₂'s reaction with dangling bonds and of the H's loss, with zero-point terms, HSE06 was 0.35 eV off on average (16% of their size). That missed our marks, but beat predicting no change between like cases. The others' mean misses were: HISS 0.36 eV (17%), r²SCAN 0.39 eV (18%). At the Si and Ge of a channel, its barriers counted from H₂ in the gas were on average 0.33 eV too low (21%), and its energies to free an H atom 0.48 eV too high (18%). Some of the measured barriers count from H₂ dissolved in the oxide, which could move that first error by 0.1 eV (6%) either way. Those are all in Si, SiGe, SiC or SiO₂, and no other material's, passivant's or step's energy was checked. On SiO₂ on relaxed Si₀.₂₅Ge₀.₇₅(001): The alloy's order has two planes of pure Ge and two of half Ge in turn, which a trend with depth will follow."}], "members": [{"member": "HF", "note": "In r²SCAN another route's end, with the products placed otherwise, lies 0.62 eV under this one's, so the barrier from there is that much higher.", "HSE06": 1.7, "HISS": 1.84, "r²SCAN": 1.58, "r²SCAN+rVV10": 1.58, "RPBE": 1.49}, {"member": "H₂", "HSE06": 2.96, "HISS": 3.18, "r²SCAN": 2.92, "r²SCAN+rVV10": 2.91, "RPBE": 2.82}, {"member": "H₂O", "note": "In r²SCAN another route's end, with the products placed otherwise, lies 0.62 eV under this one's, so the barrier from there is that much higher.", "HSE06": 1.99, "HISS": 2.2, "r²SCAN": 2.08, "r²SCAN+rVV10": 2.07, "RPBE": 1.99}], "agreement": {"margin": 0.05, "all methods": {"on_each_member's_sign": {"agree": 3, "disagree": 0}, "on_each_pair's_order": {"agree": 3, "disagree": 0}}, "HISS against HSE06": {"on_each_member's_sign": {"agree": 3, "disagree": 0}, "on_each_pair's_order": {"agree": 3, "disagree": 0}, "mean_difference": 0.19, "mean_absolute_difference_as_percent_of_the_mean_size": 8.6, "mean_absolute_difference_in_changes_between_members_as_percent_of_their_mean_size": 6.3}, "r²SCAN against HSE06": {"on_each_member's_sign": {"agree": 3, "disagree": 0}, "on_each_pair's_order": {"agree": 3, "disagree": 0}, "mean_difference": -0.0233, "mean_absolute_difference_as_percent_of_the_mean_size": 3.8, "mean_absolute_difference_in_changes_between_members_as_percent_of_their_mean_size": 16.7}, "r²SCAN+rVV10 against HSE06": {"on_each_member's_sign": {"agree": 3, "disagree": 0}, "on_each_pair's_order": {"agree": 3, "disagree": 0}, "mean_difference": -0.03, "mean_absolute_difference_as_percent_of_the_mean_size": 3.8, "mean_absolute_difference_in_changes_between_members_as_percent_of_their_mean_size": 15.9}, "RPBE against HSE06": {"on_each_member's_sign": {"agree": 3, "disagree": 0}, "on_each_pair's_order": {"agree": 3, "disagree": 0}, "mean_difference": -0.117, "mean_absolute_difference_as_percent_of_the_mean_size": 5.3, "mean_absolute_difference_in_changes_between_members_as_percent_of_their_mean_size": 16.7}}}, {"quantity": "the reverse barrier, in eV", "methods_and_checks": [{"for": ["HF"], "about": "Plane-wave PAW DFT, with waves that fade out about a cutoff of 510 eV and end at 561, the one k-point (¼, ¼, ¼) and 0.01 eV of Gaussian smearing. A learned potential proposed each route, and r²SCAN and HSE06 each relaxed its ends and its elastic band, unless a member's note says otherwise. The other hybrids are single points on HSE06's path, and the other functionals on r²SCAN's. Each member has its own lowest route, so the partner atoms can differ, as well as what the series changes. A route has a start and an end. Each is this route's own local minimum, with the reactants or the products side by side, and their lowest form can lie well under it. A site alone was relaxed once from the clean stack's structure, with no search for lower forms. Against 10 measured activation energies of H₂'s reaction with dangling bonds and of the H's loss, with zero-point terms, HSE06 was 0.35 eV off on average (16% of their size). That missed our marks, but beat predicting no change between like cases. The others' mean misses were: HISS 0.36 eV (17%), r²SCAN 0.39 eV (18%). At the Si and Ge of a channel, its barriers counted from H₂ in the gas were on average 0.33 eV too low (21%), and its energies to free an H atom 0.48 eV too high (18%). Some of the measured barriers count from H₂ dissolved in the oxide, which could move that first error by 0.1 eV (6%) either way. Those are all in Si, SiGe, SiC or SiO₂, and no other material's, passivant's or step's energy was checked. On SiO₂ on relaxed Si₀.₂₅Ge₀.₇₅(001): The alloy's order has two planes of pure Ge and two of half Ge in turn, which a trend with depth will follow."}, {"for": ["H₂", "H₂O"], "about": "Plane-wave PAW DFT, with waves that fade out about a cutoff of 510 eV and end at 561, the one k-point (¼, ¼, ¼) and 0.01 eV of Gaussian smearing. A learned potential proposed each route, and r²SCAN and HSE06 each relaxed its ends and its elastic band, unless a member's note says otherwise. The other hybrids are single points on HSE06's path, and the other functionals on r²SCAN's. Each member has its own lowest route, so the partner atoms can differ, as well as what the series changes. A route has a start and an end. Each is this route's own local minimum, with the reactants or the products side by side, and their lowest form can lie well under it. Against 10 measured activation energies of H₂'s reaction with dangling bonds and of the H's loss, with zero-point terms, HSE06 was 0.35 eV off on average (16% of their size). That missed our marks, but beat predicting no change between like cases. The others' mean misses were: HISS 0.36 eV (17%), r²SCAN 0.39 eV (18%). At the Si and Ge of a channel, its barriers counted from H₂ in the gas were on average 0.33 eV too low (21%), and its energies to free an H atom 0.48 eV too high (18%). Some of the measured barriers count from H₂ dissolved in the oxide, which could move that first error by 0.1 eV (6%) either way. Those are all in Si, SiGe, SiC or SiO₂, and no other material's, passivant's or step's energy was checked. On SiO₂ on relaxed Si₀.₂₅Ge₀.₇₅(001): The alloy's order has two planes of pure Ge and two of half Ge in turn, which a trend with depth will follow."}], "members": [{"member": "HF", "note": "In r²SCAN another route's end, with the products placed otherwise, lies 0.62 eV under this one's, so the barrier from there is that much higher.", "HSE06": 1.07, "HISS": 1.22, "r²SCAN": 1.05, "r²SCAN+rVV10": 1.04, "RPBE": 0.9}, {"member": "H₂", "HSE06": 2.27, "HISS": 2.52, "r²SCAN": 2.25, "r²SCAN+rVV10": 2.24, "RPBE": 2.01}, {"member": "H₂O", "note": "In r²SCAN another route's end, with the products placed otherwise, lies 0.62 eV under this one's, so the barrier from there is that much higher.", "HSE06": 0.95, "HISS": 1.1, "r²SCAN": 1.05, "r²SCAN+rVV10": 1.03, "RPBE": 0.98}], "agreement": {"margin": 0.05, "all methods": {"on_each_member's_sign": {"agree": 3, "disagree": 0}, "on_each_pair's_order": {"agree": 2, "disagree": 1}}, "HISS against HSE06": {"on_each_member's_sign": {"agree": 3, "disagree": 0}, "on_each_pair's_order": {"agree": 3, "disagree": 0}, "mean_difference": 0.183, "mean_absolute_difference_as_percent_of_the_mean_size": 12.8, "mean_absolute_difference_in_changes_between_members_as_percent_of_their_mean_size": 7.6}, "r²SCAN against HSE06": {"on_each_member's_sign": {"agree": 3, "disagree": 0}, "on_each_pair's_order": {"agree": 2, "disagree": 0, "too_close_to_tell": 1}, "mean_difference": 0.02, "mean_absolute_difference_as_percent_of_the_mean_size": 3.3, "mean_absolute_difference_in_changes_between_members_as_percent_of_their_mean_size": 9.1}, "r²SCAN+rVV10 against HSE06": {"on_each_member's_sign": {"agree": 3, "disagree": 0}, "on_each_pair's_order": {"agree": 2, "disagree": 0, "too_close_to_tell": 1}, "mean_difference": 0.00667, "mean_absolute_difference_as_percent_of_the_mean_size": 3.3, "mean_absolute_difference_in_changes_between_members_as_percent_of_their_mean_size": 8.3}, "RPBE against HSE06": {"on_each_member's_sign": {"agree": 3, "disagree": 0}, "on_each_pair's_order": {"agree": 2, "disagree": 1}, "mean_difference": -0.133, "mean_absolute_difference_as_percent_of_the_mean_size": 10.7, "mean_absolute_difference_in_changes_between_members_as_percent_of_their_mean_size": 22.0}}}, {"quantity": "the reaction energy, in eV", "methods_and_checks": [{"for": ["HF"], "about": "Plane-wave PAW DFT, with waves that fade out about a cutoff of 510 eV and end at 561, the one k-point (¼, ¼, ¼) and 0.01 eV of Gaussian smearing. A learned potential proposed each route, and r²SCAN and HSE06 each relaxed its ends and its elastic band, unless a member's note says otherwise. The other hybrids are single points on HSE06's path, and the other functionals on r²SCAN's. Each member has its own lowest route, so the partner atoms can differ, as well as what the series changes. A route has a start and an end. Each is this route's own local minimum, with the reactants or the products side by side, and their lowest form can lie well under it. A site alone was relaxed once from the clean stack's structure, with no search for lower forms. Against 10 measured activation energies of H₂'s reaction with dangling bonds and of the H's loss, with zero-point terms, HSE06 was 0.35 eV off on average (16% of their size). That missed our marks, but beat predicting no change between like cases. The others' mean misses were: HISS 0.36 eV (17%), r²SCAN 0.39 eV (18%). At the Si and Ge of a channel, its barriers counted from H₂ in the gas were on average 0.33 eV too low (21%), and its energies to free an H atom 0.48 eV too high (18%). Some of the measured barriers count from H₂ dissolved in the oxide, which could move that first error by 0.1 eV (6%) either way. Those are all in Si, SiGe, SiC or SiO₂, and no other material's, passivant's or step's energy was checked. On SiO₂ on relaxed Si₀.₂₅Ge₀.₇₅(001): The alloy's order has two planes of pure Ge and two of half Ge in turn, which a trend with depth will follow."}, {"for": ["H₂", "H₂O"], "about": "Plane-wave PAW DFT, with waves that fade out about a cutoff of 510 eV and end at 561, the one k-point (¼, ¼, ¼) and 0.01 eV of Gaussian smearing. A learned potential proposed each route, and r²SCAN and HSE06 each relaxed its ends and its elastic band, unless a member's note says otherwise. The other hybrids are single points on HSE06's path, and the other functionals on r²SCAN's. Each member has its own lowest route, so the partner atoms can differ, as well as what the series changes. A route has a start and an end. Each is this route's own local minimum, with the reactants or the products side by side, and their lowest form can lie well under it. Against 10 measured activation energies of H₂'s reaction with dangling bonds and of the H's loss, with zero-point terms, HSE06 was 0.35 eV off on average (16% of their size). That missed our marks, but beat predicting no change between like cases. The others' mean misses were: HISS 0.36 eV (17%), r²SCAN 0.39 eV (18%). At the Si and Ge of a channel, its barriers counted from H₂ in the gas were on average 0.33 eV too low (21%), and its energies to free an H atom 0.48 eV too high (18%). Some of the measured barriers count from H₂ dissolved in the oxide, which could move that first error by 0.1 eV (6%) either way. Those are all in Si, SiGe, SiC or SiO₂, and no other material's, passivant's or step's energy was checked. On SiO₂ on relaxed Si₀.₂₅Ge₀.₇₅(001): The alloy's order has two planes of pure Ge and two of half Ge in turn, which a trend with depth will follow."}], "members": [{"member": "HF", "note": "In r²SCAN another route's end, with the products placed otherwise, lies 0.62 eV under this one's, so the barrier from there is that much higher.", "HSE06": 0.63, "HISS": 0.62, "r²SCAN": 0.54, "r²SCAN+rVV10": 0.54, "RPBE": 0.59}, {"member": "H₂", "HSE06": 0.68, "HISS": 0.65, "r²SCAN": 0.67, "r²SCAN+rVV10": 0.67, "RPBE": 0.81}, {"member": "H₂O", "note": "In r²SCAN another route's end, with the products placed otherwise, lies 0.62 eV under this one's, so the barrier from there is that much higher.", "HSE06": 1.04, "HISS": 1.1, "r²SCAN": 1.03, "r²SCAN+rVV10": 1.04, "RPBE": 1.0}], "agreement": {"margin": 0.05, "all methods": {"on_each_member's_sign": {"agree": 3, "disagree": 0}, "on_each_pair's_order": {"agree": 2, "disagree": 0, "too_close_to_tell": 1}}, "HISS against HSE06": {"on_each_member's_sign": {"agree": 3, "disagree": 0}, "on_each_pair's_order": {"agree": 2, "disagree": 0, "too_close_to_tell": 1}, "mean_difference": 0.00667, "mean_absolute_difference_as_percent_of_the_mean_size": 4.3, "mean_absolute_difference_in_changes_between_members_as_percent_of_their_mean_size": 22.0}, "r²SCAN against HSE06": {"on_each_member's_sign": {"agree": 3, "disagree": 0}, "on_each_pair's_order": {"agree": 2, "disagree": 0, "too_close_to_tell": 1}, "mean_difference": -0.0367, "mean_absolute_difference_as_percent_of_the_mean_size": 4.7, "mean_absolute_difference_in_changes_between_members_as_percent_of_their_mean_size": 19.5}, "r²SCAN+rVV10 against HSE06": {"on_each_member's_sign": {"agree": 3, "disagree": 0}, "on_each_pair's_order": {"agree": 2, "disagree": 0, "too_close_to_tell": 1}, "mean_difference": -0.0333, "mean_absolute_difference_as_percent_of_the_mean_size": 4.3, "mean_absolute_difference_in_changes_between_members_as_percent_of_their_mean_size": 22.0}, "RPBE against HSE06": {"on_each_member's_sign": {"agree": 3, "disagree": 0}, "on_each_pair's_order": {"agree": 2, "disagree": 0, "too_close_to_tell": 1}, "mean_difference": 0.0167, "mean_absolute_difference_as_percent_of_the_mean_size": 8.9, "mean_absolute_difference_in_changes_between_members_as_percent_of_their_mean_size": 41.5}}}, {"quantity": "the top's height over the separated reactants, with the site neutral, any molecule in the gas and any carrier at the band edge of Si₀.₂₅Ge₀.₇₅, in eV", "methods_and_checks": [{"for": ["HF"], "about": "Plane-wave PAW DFT, with waves that fade out about a cutoff of 510 eV and end at 561, the one k-point (¼, ¼, ¼) and 0.01 eV of Gaussian smearing. A learned potential proposed each route, and r²SCAN and HSE06 each relaxed its ends and its elastic band, unless a member's note says otherwise. The other hybrids are single points on HSE06's path, and the other functionals on r²SCAN's. Each member has its own lowest route, so the partner atoms can differ, as well as what the series changes. A route has a start and an end. Each is this route's own local minimum, with the reactants or the products side by side, and their lowest form can lie well under it. A site alone was relaxed once from the clean stack's structure, with no search for lower forms. Against 10 measured activation energies of H₂'s reaction with dangling bonds and of the H's loss, with zero-point terms, HSE06 was 0.35 eV off on average (16% of their size). That missed our marks, but beat predicting no change between like cases. The others' mean misses were: HISS 0.36 eV (17%), r²SCAN 0.39 eV (18%). At the Si and Ge of a channel, its barriers counted from H₂ in the gas were on average 0.33 eV too low (21%), and its energies to free an H atom 0.48 eV too high (18%). Some of the measured barriers count from H₂ dissolved in the oxide, which could move that first error by 0.1 eV (6%) either way. Those are all in Si, SiGe, SiC or SiO₂, and no other material's, passivant's or step's energy was checked. On SiO₂ on relaxed Si₀.₂₅Ge₀.₇₅(001): The alloy's order has two planes of pure Ge and two of half Ge in turn, which a trend with depth will follow."}, {"for": ["H₂", "H₂O"], "about": "Plane-wave PAW DFT, with waves that fade out about a cutoff of 510 eV and end at 561, the one k-point (¼, ¼, ¼) and 0.01 eV of Gaussian smearing. A learned potential proposed each route, and r²SCAN and HSE06 each relaxed its ends and its elastic band, unless a member's note says otherwise. The other hybrids are single points on HSE06's path, and the other functionals on r²SCAN's. Each member has its own lowest route, so the partner atoms can differ, as well as what the series changes. A route has a start and an end. Each is this route's own local minimum, with the reactants or the products side by side, and their lowest form can lie well under it. Against 10 measured activation energies of H₂'s reaction with dangling bonds and of the H's loss, with zero-point terms, HSE06 was 0.35 eV off on average (16% of their size). That missed our marks, but beat predicting no change between like cases. The others' mean misses were: HISS 0.36 eV (17%), r²SCAN 0.39 eV (18%). At the Si and Ge of a channel, its barriers counted from H₂ in the gas were on average 0.33 eV too low (21%), and its energies to free an H atom 0.48 eV too high (18%). Some of the measured barriers count from H₂ dissolved in the oxide, which could move that first error by 0.1 eV (6%) either way. Those are all in Si, SiGe, SiC or SiO₂, and no other material's, passivant's or step's energy was checked. On SiO₂ on relaxed Si₀.₂₅Ge₀.₇₅(001): The alloy's order has two planes of pure Ge and two of half Ge in turn, which a trend with depth will follow."}], "members": [{"member": "HF", "note": "In r²SCAN another route's end, with the products placed otherwise, lies 0.62 eV under this one's, so the barrier from there is that much higher.", "HSE06": 1.7, "HISS": 1.8, "r²SCAN": 1.4, "r²SCAN+rVV10": 1.25, "RPBE": 1.74}, {"member": "H₂", "HSE06": 3.03, "HISS": 3.22, "r²SCAN": 2.92, "r²SCAN+rVV10": 2.81, "RPBE": 3.07}, {"member": "H₂O", "note": "In r²SCAN another route's end, with the products placed otherwise, lies 0.62 eV under this one's, so the barrier from there is that much higher.", "HSE06": 1.94, "HISS": 2.09, "r²SCAN": 1.79, "r²SCAN+rVV10": 1.58, "RPBE": 2.3}], "agreement": {"margin": 0.05, "all methods": {"on_each_member's_sign": {"agree": 3, "disagree": 0}, "on_each_pair's_order": {"agree": 3, "disagree": 0}}, "HISS against HSE06": {"on_each_member's_sign": {"agree": 3, "disagree": 0}, "on_each_pair's_order": {"agree": 3, "disagree": 0}, "mean_difference": 0.147, "mean_absolute_difference_as_percent_of_the_mean_size": 6.6, "mean_absolute_difference_in_changes_between_members_as_percent_of_their_mean_size": 6.8}, "r²SCAN against HSE06": {"on_each_member's_sign": {"agree": 3, "disagree": 0}, "on_each_pair's_order": {"agree": 3, "disagree": 0}, "mean_difference": -0.187, "mean_absolute_difference_as_percent_of_the_mean_size": 8.4, "mean_absolute_difference_in_changes_between_members_as_percent_of_their_mean_size": 14.3}, "r²SCAN+rVV10 against HSE06": {"on_each_member's_sign": {"agree": 3, "disagree": 0}, "on_each_pair's_order": {"agree": 3, "disagree": 0}, "mean_difference": -0.343, "mean_absolute_difference_as_percent_of_the_mean_size": 15.4, "mean_absolute_difference_in_changes_between_members_as_percent_of_their_mean_size": 17.3}, "RPBE against HSE06": {"on_each_member's_sign": {"agree": 3, "disagree": 0}, "on_each_pair's_order": {"agree": 3, "disagree": 0}, "mean_difference": 0.147, "mean_absolute_difference_as_percent_of_the_mean_size": 6.6, "mean_absolute_difference_in_changes_between_members_as_percent_of_their_mean_size": 24.1}}}]}